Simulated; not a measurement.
{"formula": "Ca3Au4", "space_group": "R-3", "property": "electric field gradients and quadrupole couplings", "method": {"name": "r²SCAN", "program": "dft", "known_error": "These runs use's own PAW data, which differ from the ground state's."}, "notes": ["The gradients are for atoms at rest. Vzz is the tensor's principal value of largest size. A coupling is the size of eQVzz/h, for the isotope's tabulated quadrupole moment Q (Stone, IAEA, INDC(NDS)-0833, 2021). A site's number counts its element's sites in the structure's order.", "Spin–orbit coupling is left out, which can move the gradients at and beside Au. In our tests it moved some heavy elements' by next to nothing, and Bi's in Bi₂Se₃ by over half."], "caution": "Some of these results are doubtful; see the notes after them.", "structure": {"cell": {"a": 13.765, "c": 5.934}, "sites": [["Ca", "18f", 0.0456, 0.2089, 0.2375], ["Au", "3a", 0, 0, 0], ["Au", "3b", 0, 0, 0.5], ["Au", "18f", 0.0544, 0.444, 0.39]], "relaxed_in": "r²SCAN", "starting_structure": "a calculated one from the Materials Project"}, "values": {"sites": {"Ca": {"Vzz_1e21_V_per_m2": -1.04, "asymmetry": 0.63, "isotope": "43Ca", "quadrupole_coupling_size_MHz": 1.03, "highest_NQR_line_MHz": 0.211}, "Au1": {"Vzz_1e21_V_per_m2": -28.9, "asymmetry": 0.0, "Vzz_axis": "along c (towards a neighbouring Au)", "isotope": "197Au", "quadrupole_coupling_size_MHz": 382, "highest_NQR_line_MHz": 191}, "Au2": {"Vzz_1e21_V_per_m2": -25.4, "asymmetry": 0.0, "Vzz_axis": "along c (towards a neighbouring Au)", "isotope": "197Au", "quadrupole_coupling_size_MHz": 336, "highest_NQR_line_MHz": 168}, "Au3": {"Vzz_1e21_V_per_m2": 12.8, "asymmetry": 0.5, "Vzz_axis": "towards a neighbouring Ca", "isotope": "197Au", "quadrupole_coupling_size_MHz": 170, "highest_NQR_line_MHz": 88.4}}}, "ground_state": {"method": "r²SCAN", "program": "dft", "energy_above_hull_meV_per_atom": 2, "magnetic_order": "none"}, "notes_on_the_results": {"notes": ["By Löwdin's projections in the DFT code, Au1's d orbitals hold 9.70 electrons, and dxy + dx²−y² − (dxz + dyz)/2 − dz² is +0.01, with z along the axis of Vzz; Au2's d orbitals hold 9.72 electrons, and dxy + dx²−y² − (dxz + dyz)/2 − dz² is +0.02, with z along the axis of Vzz; Au3's d orbitals hold 9.73 electrons, and dxy + dx²−y² − (dxz + dyz)/2 − dz² is +0.01, with z along the axis of Vzz. These counts move charge from anions to cations, so they compare only between sites with like neighbours, and to about 0.03 electron. A positive imbalance makes Vzz more positive, but uneven p orbitals, which aren't counted, often outweigh it.", "The gradient at Au1, Au2 and Au3 is less sure than the known error says. Those of linear gold(I) were 11 to 38% too small, and those of square-planar gold(III) up to 1.9 mm/s off, most of all where the measured one is near zero.", "At Ca, a coarser mesh of k-points may change the gradient by up to a quarter, or by 0.04 × 10²¹ V/m² where it is small."]}, "run_times": {"this_property": ["r²SCAN single point with electric field gradients (14 atoms, 625 k-points): 1.7 min on 4 vCPUs (Intel Xeon).", "r²SCAN single point with electric field gradients on a coarser k-mesh as a check (14 atoms, 320 k-points): 74 s on 4 vCPUs (Intel Xeon).", "r²SCAN single point (14 atoms, 320 k-points): 19 s on 16 vCPUs (AMD EPYC).", "Together these used 17 vCPU-minutes."]}}